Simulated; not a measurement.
{"formula": "SrPd4Ga8", "space_group": "I4/mmm", "property": "orbital make-up of the electronic states", "method": {"name": "r²SCAN, with Löwdin's projections of the states", "program": "our DFT code", "known_error": "In our tests on 61 crystals, our DFT code and VASP agreed within 0.05 eV on a centre and 1 point on a share nine times in ten, but another choice of orbitals often changes a share by 10 to 60% of itself, and typically moves a centre by 0.1 eV, or by 0.3 for an early metal's d and 0.7 for a metal's p."}, "notes": ["Our DFT code projects the states on free atoms' orbitals, made orthogonal by Löwdin's method, and our own script averages over energy, so counts and shares are approximate.", "A shell's centre is the mean energy of the middle 80% of its filled states, over all its element's atoms, and its marks are the means around their 10% and 90% points. Its count includes its share of the bonds, so a formally empty shell has one too.", "Energies are from the Fermi level, and states are counted down to −12 eV, or −17 for Ga 4s and Ga 4p. A shell may have gaps between its marks, so its centre is a mean and needn't be a level. Weight in a distant band can pull a mark far out, and the centre too.", "Densities of states are of both spins, and are converged to about 5%, except beside narrow peaks and in dips. Those at the Fermi level are averaged over about 0.1 eV, so beside a steep edge they take in its tail.", "The rest of the states lies in shells that aren't named, such as most elements' outer s, or in no orbital, as between the atoms. Most metals' empty p shells aren't projected on, so their neighbours' counts and shares take in part of that weight.", "The empty d shell of Sr is projected on for the shares, and not for the counts.", "The d shell of Sr is wide enough to take in part of the neighbours' states, so its weight at the Fermi level can be too high."], "structure": {"cell": {"a": 8.871, "c": 5.52}, "sites": [["Sr", "2a", 0, 0, 0], ["Pd", "8f", 0.25, 0.25, 0.25], ["Ga", "8i", 0.353, 0, 0], ["Ga", "8j", 0.2755, 0.5, 0]], "relaxed_in": "r²SCAN", "starting_structure": "a calculated one from the Alexandria database"}, "values": {"filled_shells": {"Pd 4d": {"electrons_per_atom": 9.3, "centre_eV": -3.74, "lower_mark_eV": -5.6, "upper_mark_eV": -2.1}, "Ga 4s": {"electrons_per_atom": 1.1, "centre_eV": -6.65, "lower_mark_eV": -10.1, "upper_mark_eV": -1.6}, "Ga 4p": {"electrons_per_atom": 2.1, "centre_eV": -3.9, "lower_mark_eV": -8.6, "upper_mark_eV": -0.7}}, "states_at_the_fermi_level_per_eV_per_atom": 0.32, "mean_states_per_eV_per_atom_in_ranges_from_the_fermi_level": {"−1.5 to 0 eV": 0.36, "−0.3 to 0 eV": 0.31, "0 to 0.3 eV": 0.3, "0 to 1.5 eV": 0.3}, "shares_at_the_fermi_level_percent": {"Ga 4p": 45, "Pd 4d": 22, "Ga 4s": 16, "Sr 4d": 12, "the rest": 5}, "states_at_the_fermi_level_per_eV_per_atom_of_its_element": {"Sr 4d": 0.52, "Pd 4d": 0.23, "Ga 4s": 0.085, "Ga 4p": 0.23}}, "ground_state": {"method": "r²SCAN", "program": "our DFT code", "energy_above_hull_meV_per_atom": 77, "magnetic_order": "none"}, "notes_on_the_results": {"notes": ["Within 1.5 eV of the Fermi level the density of states, per eV and atom and averaged over about 0.1 eV, is highest (0.48) at −1.40 eV. Within 1.5 eV of the Fermi level it is lowest (0.26) at +1.20 eV."]}, "run_times": {"this_property": ["Our DFT code, r²SCAN single point with density of states, 2 runs (13 atoms, 8×8×8 k-mesh, 14×14×14 k-mesh for the density of states): 48 to 61 s each on 16 vCPUs (Intel Xeon).", "Of these, the runs added for the analysis of the shells (methods run: r²SCAN) used 13 vCPU-minutes.", "Of these, the runs added for the analysis of the Fermi level (methods run: r²SCAN) used 16 vCPU-minutes.", "A calculation may also rest on runs that weren't added for it."]}}